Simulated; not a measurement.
{"series": "AlN with n Mg on cation sites and n Zr on cation sites, in a cell of 48 formula units, as a film at 0% strain", "what_changes": "the number n", "about": "These values are gathered from the members' own records, and the series may have further members that aren't given here. A pair of members is compared in the methods that have both. The methods disagree on it if two put it in opposite orders, each by more than any stated margin, and it's otherwise too close to tell if one is within that margin. Signs are counted likewise. A percentage is null where the mean size is within the margin. Agreement between methods doesn't show that they're right.", "quantities": [{"quantity": "the wurtzite phase's gap, in eV", "methods_and_checks": ["DFT, from structures that the learned potential PET-MAD proposed. Each semilocal functional has its own relaxations, and any other method is a single point on those of r²SCAN+rVV10. A film is a bulk cell, strained from its own composition's stress-free wurtzite phase. The gap counts a defect's level. The nearest checks against measurements follow. The HSE06 gap, against AlScN, AlBN, AlYN and ZnMgO films: 12% off on 13 values (mark 10%); the changes are 39% off; 7 of 8 go the right way. This missed our marks."], "members": [{"member": "n = 0 (Al48N48)", "r²SCAN+rVV10": 4.89, "r²SCAN": 4.9, "PBEsol": 4.11, "LDA": 4.42, "HSE06": 5.63, "G₀W₀@r²SCAN": 6.42}, {"member": "n = 4 (Al40Mg4Zr4N48)", "r²SCAN+rVV10": 2.93, "r²SCAN": 2.94, "PBEsol": 2.52, "LDA": 2.51, "HSE06": 3.73}, {"member": "n = 8 (Al32Mg8Zr8N48)", "r²SCAN+rVV10": 2.37, "r²SCAN": 2.38, "PBEsol": 2.0, "LDA": 1.96, "HSE06": 3.16}], "agreement": {"margin": 0.03, "all methods": {"on_each_member's_sign": {"agree": 3, "disagree": 0}, "on_each_pair's_order": {"agree": 3, "disagree": 0}}, "r²SCAN against r²SCAN+rVV10": {"on_each_member's_sign": {"agree": 3, "disagree": 0}, "on_each_pair's_order": {"agree": 3, "disagree": 0}, "mean_difference": 0.01, "mean_absolute_difference_as_percent_of_the_mean_size": 0.3, "mean_absolute_difference_in_changes_between_members_as_percent_of_their_mean_size": 0.0}, "PBEsol against r²SCAN+rVV10": {"on_each_member's_sign": {"agree": 3, "disagree": 0}, "on_each_pair's_order": {"agree": 3, "disagree": 0}, "mean_difference": -0.52, "mean_absolute_difference_as_percent_of_the_mean_size": 15.3, "mean_absolute_difference_in_changes_between_members_as_percent_of_their_mean_size": 16.3}, "LDA against r²SCAN+rVV10": {"on_each_member's_sign": {"agree": 3, "disagree": 0}, "on_each_pair's_order": {"agree": 3, "disagree": 0}, "mean_difference": -0.433, "mean_absolute_difference_as_percent_of_the_mean_size": 12.8, "mean_absolute_difference_in_changes_between_members_as_percent_of_their_mean_size": 2.4}, "HSE06 against r²SCAN+rVV10": {"on_each_member's_sign": {"agree": 3, "disagree": 0}, "on_each_pair's_order": {"agree": 3, "disagree": 0}, "mean_difference": 0.777, "mean_absolute_difference_as_percent_of_the_mean_size": 22.9, "mean_absolute_difference_in_changes_between_members_as_percent_of_their_mean_size": 2.4}}}, {"quantity": "the barrier to uniform reversal by the layered hexagonal structure, in meV per formula unit", "methods_and_checks": ["DFT, from structures that the learned potential PET-MAD proposed. Each semilocal functional has its own relaxations, and any other method is a single point on those of r²SCAN+rVV10. A film is a bulk cell, strained from its own composition's stress-free wurtzite phase. A barrier is its top over the starting state, so it leaves out the larger climb from any lower structure on the way. Barriers have no measured values. The nearest checks against measurements follow, for r²SCAN+rVV10. The steepest slope of a uniform reversal's energy against its polarisation, in stress-free cells, against alloy films' coercive fields: 4.0 times as large on 9 values (mark 50%). This missed our marks. In clamped AlScN it's 6 times. Films switch by nuclei and moving walls. That slope's relative changes, against those of coercive fields: the changes are 39% off; 12 of 14 go the right way. This met our marks."], "members": [{"member": "n = 0 (Al48N48)", "r²SCAN+rVV10": 434.9, "r²SCAN": 440.3, "PBEsol": 397.0, "LDA": 405.3, "HSE06": 431.1, "RPA@r²SCAN": 435.8}, {"member": "n = 4 (Al40Mg4Zr4N48)", "r²SCAN+rVV10": 323.7, "r²SCAN": 328.9, "PBEsol": 288.0, "LDA": 291.4, "HSE06": 318.2}, {"member": "n = 8 (Al32Mg8Zr8N48)", "r²SCAN+rVV10": 255.5, "r²SCAN": 263.1, "PBEsol": 219.1, "LDA": 218.5, "HSE06": 249.9}], "agreement": {"margin": 2.0, "all methods": {"on_each_member's_sign": {"agree": 3, "disagree": 0}, "on_each_pair's_order": {"agree": 3, "disagree": 0}}, "r²SCAN against r²SCAN+rVV10": {"on_each_member's_sign": {"agree": 3, "disagree": 0}, "on_each_pair's_order": {"agree": 3, "disagree": 0}, "mean_difference": 6.07, "mean_absolute_difference_as_percent_of_the_mean_size": 1.8, "mean_absolute_difference_in_changes_between_members_as_percent_of_their_mean_size": 1.3}, "PBEsol against r²SCAN+rVV10": {"on_each_member's_sign": {"agree": 3, "disagree": 0}, "on_each_pair's_order": {"agree": 3, "disagree": 0}, "mean_difference": -36.7, "mean_absolute_difference_as_percent_of_the_mean_size": 10.8, "mean_absolute_difference_in_changes_between_members_as_percent_of_their_mean_size": 1.2}, "LDA against r²SCAN+rVV10": {"on_each_member's_sign": {"agree": 3, "disagree": 0}, "on_each_pair's_order": {"agree": 3, "disagree": 0}, "mean_difference": -33.0, "mean_absolute_difference_as_percent_of_the_mean_size": 9.8, "mean_absolute_difference_in_changes_between_members_as_percent_of_their_mean_size": 4.1}, "HSE06 against r²SCAN+rVV10": {"on_each_member's_sign": {"agree": 3, "disagree": 0}, "on_each_pair's_order": {"agree": 3, "disagree": 0}, "mean_difference": -4.97, "mean_absolute_difference_as_percent_of_the_mean_size": 1.5, "mean_absolute_difference_in_changes_between_members_as_percent_of_their_mean_size": 1.0}}}, {"quantity": "the barrier on the lowest free path found, in meV per formula unit", "methods_and_checks": ["DFT, from structures that the learned potential PET-MAD proposed. Each semilocal functional has its own relaxations, and any other method is a single point on those of r²SCAN+rVV10. A film is a bulk cell, strained from its own composition's stress-free wurtzite phase. A barrier is its top over the starting state, so it leaves out the larger climb from any lower structure on the way. On a free path the rows of atoms needn't reverse in step, so its barrier depends on the cell's size. The main method is r²SCAN+rVV10. The other methods have only the saddle that is highest in the main one. Barriers have no measured values. The nearest checks against measurements follow, for r²SCAN+rVV10. The steepest slope of a uniform reversal's energy against its polarisation, in stress-free cells, against alloy films' coercive fields: 4.0 times as large on 9 values (mark 50%). This missed our marks. In clamped AlScN it's 6 times. Films switch by nuclei and moving walls. That slope's relative changes, against those of coercive fields: the changes are 39% off; 12 of 14 go the right way. This met our marks."], "members": [{"member": "n = 0 (Al48N48)", "r²SCAN+rVV10": 95.9, "r²SCAN": 92.2, "PBEsol": 93.6, "LDA": 97.3, "HSE06": 93.0}, {"member": "n = 4 (Al40Mg4Zr4N48)", "r²SCAN+rVV10": 82.3, "r²SCAN": 79.1, "PBEsol": 80.7, "LDA": 83.5, "HSE06": 80.0}, {"member": "n = 8 (Al32Mg8Zr8N48)", "r²SCAN+rVV10": 61.0, "r²SCAN": 58.7, "PBEsol": 60.1, "LDA": 61.3, "HSE06": 58.5}], "agreement": {"margin": 2.0, "all methods": {"on_each_member's_sign": {"agree": 3, "disagree": 0}, "on_each_pair's_order": {"agree": 3, "disagree": 0}}, "r²SCAN against r²SCAN+rVV10": {"on_each_member's_sign": {"agree": 3, "disagree": 0}, "on_each_pair's_order": {"agree": 3, "disagree": 0}, "mean_difference": -3.07, "mean_absolute_difference_as_percent_of_the_mean_size": 3.8, "mean_absolute_difference_in_changes_between_members_as_percent_of_their_mean_size": 4.0}, "PBEsol against r²SCAN+rVV10": {"on_each_member's_sign": {"agree": 3, "disagree": 0}, "on_each_pair's_order": {"agree": 3, "disagree": 0}, "mean_difference": -1.6, "mean_absolute_difference_as_percent_of_the_mean_size": 2.0, "mean_absolute_difference_in_changes_between_members_as_percent_of_their_mean_size": 4.0}, "LDA against r²SCAN+rVV10": {"on_each_member's_sign": {"agree": 3, "disagree": 0}, "on_each_pair's_order": {"agree": 3, "disagree": 0}, "mean_difference": 0.967, "mean_absolute_difference_as_percent_of_the_mean_size": 1.2, "mean_absolute_difference_in_changes_between_members_as_percent_of_their_mean_size": 3.2}, "HSE06 against r²SCAN+rVV10": {"on_each_member's_sign": {"agree": 3, "disagree": 0}, "on_each_pair's_order": {"agree": 3, "disagree": 0}, "mean_difference": -2.57, "mean_absolute_difference_as_percent_of_the_mean_size": 3.2, "mean_absolute_difference_in_changes_between_members_as_percent_of_their_mean_size": 1.7}}}, {"quantity": "the polarisation that reverses by the layered hexagonal structure, in μC/cm²", "methods_and_checks": ["DFT, from structures that the learned potential PET-MAD proposed. Each semilocal functional has its own relaxations, and any other method is a single point on those of r²SCAN+rVV10. A film is a bulk cell, strained from its own composition's stress-free wurtzite phase. The nearest checks against measurements follow, for r²SCAN+rVV10. The polarisation, against the remanent one of AlScN, AlBN, AlYN, AlGdN, GaScN and ZnMgO films: 7% off on 15 values (mark 10%); the changes are 37% off; 6 of 6 go the right way. This met our marks."], "members": [{"member": "n = 0 (Al48N48)", "r²SCAN+rVV10": 134.9, "r²SCAN": 134.7, "PBEsol": 133.8, "LDA": 136.0}, {"member": "n = 4 (Al40Mg4Zr4N48)", "r²SCAN+rVV10": 123.7, "r²SCAN": 123.7, "PBEsol": 122.5, "LDA": 124.0}, {"member": "n = 8 (Al32Mg8Zr8N48)", "r²SCAN+rVV10": 114.9, "r²SCAN": 115.2, "PBEsol": 113.4, "LDA": 114.3}], "agreement": {"margin": 0.3, "all methods": {"on_each_member's_sign": {"agree": 3, "disagree": 0}, "on_each_pair's_order": {"agree": 3, "disagree": 0}}, "r²SCAN against r²SCAN+rVV10": {"on_each_member's_sign": {"agree": 3, "disagree": 0}, "on_each_pair's_order": {"agree": 3, "disagree": 0}, "mean_difference": 0.0333, "mean_absolute_difference_as_percent_of_the_mean_size": 0.1, "mean_absolute_difference_in_changes_between_members_as_percent_of_their_mean_size": 2.5}, "PBEsol against r²SCAN+rVV10": {"on_each_member's_sign": {"agree": 3, "disagree": 0}, "on_each_pair's_order": {"agree": 3, "disagree": 0}, "mean_difference": -1.27, "mean_absolute_difference_as_percent_of_the_mean_size": 1.0, "mean_absolute_difference_in_changes_between_members_as_percent_of_their_mean_size": 2.0}, "LDA against r²SCAN+rVV10": {"on_each_member's_sign": {"agree": 3, "disagree": 0}, "on_each_pair's_order": {"agree": 3, "disagree": 0}, "mean_difference": 0.267, "mean_absolute_difference_as_percent_of_the_mean_size": 0.5, "mean_absolute_difference_in_changes_between_members_as_percent_of_their_mean_size": 8.5}}}]}